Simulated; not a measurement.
{"formula": "BiVO4", "space_group": "I4_1/a", "property": "thermal expansion", "method": {"name": "the quasi-harmonic approximation to first order (Grüneisen's relation), by finite displacements in r²SCAN", "program": "The DFT code for the forces and stresses, with our own scripts for the phonons and their sums", "known_error": "In our test of r²SCAN on 31 insulators without moments, mostly simple and all bonded in three dimensions, which left out unsettled results, the mean coefficient near 300 K was typically 9% from the measured one, and nine in ten were within 20%."}, "notes": ["Wavevectors q are in the reciprocal axes of the conventional cell.", "The vibrations are calculated without spin–orbit coupling, which can shift them with such heavy atoms.", "The remaining notes are on the crystal's structure and ground state.", "With spin–orbit coupling a gap in r²SCAN is usually too narrow, so it needn't be nearer the real one than the gap without."], "caution": "Some of these results are doubtful; see the notes after them.", "values": {"mean_linear_expansion_at_300_K_1e-6_per_K": null}, "structure": {"origin_choice": 2, "cell": {"a": 5.121, "c": 11.621}, "sites": [["Bi", "4a", 0, 0.25, 0.125], ["V", "4b", 0, 0.25, 0.625], ["O", "16f", 0.1391, 0.0011, 0.7037]], "relaxed_in": "r²SCAN", "starting_structure": "a calculated one from the Materials Project"}, "ground_state": {"method": "r²SCAN", "program": "dft", "energy_above_hull_meV_per_atom": 0, "magnetic_order": "none"}, "notes_on_the_results": {"notes": ["The expansion isn't settled, since at the wavevectors that were sampled some modes change so steeply with strain that by 300 K the terms which this first-order theory leaves out are large. The mode most at fault lies at 41 cm⁻¹, with 98% of its kinetic energy on Bi, and has a Grüneisen parameter of 15.6. Taken at face value it gives a mean linear coefficient of 17.6 × 10⁻⁶/K. The numbers that follow may be far off, and aren't counted as results. The phonons are frozen waves at one special wavevector, in a supercell of 24 atoms, with the crystal pulled and pushed by up to 0.8%. The wavevectors were chosen by the learned potential PET-OMAD, which gives 13.7 × 10⁻⁶/K for the mean coefficient at 300 K, on a structure that the potential relaxed and DFT didn't.", "At 300 K the mean linear coefficient is 17.6 × 10⁻⁶/K: 13.8 across c and 25.3 along c. The mean coefficient is 14.1 at 100 K, 16.6 at 200 K, 18.1 at 400 K, 18.4 at 500 K and 18.7 at 700 K. By 1000 K its length along an axis has changed by over 1.7%, beyond which this first-order theory isn't trusted. At face value, and if the crystal stays solid, it gives 18.9 at 1000 K, 19.0 at 1300 K and an average of 18.5 from 300 to 1000 K, which isn't counted as a result. The modes and the stiffness are kept as at 0 K, so above 300 K a real crystal's coefficient usually rises further than these do.", "At 300 K the coefficient is the mean Grüneisen parameter, 2.86, times the heat capacity, 2.51 J/(K cm³), over three times the bulk modulus, 136.1 GPa by Reuss's bound, all at the volume that zero-point motion gives at 0 K. The first two multiply to the thermal pressure coefficient, by which the pressure rises at fixed volume: 7.18 MPa/K. The full quasi-harmonic approximation, which lets the crystal soften as it swells, gives 28.0 × 10⁻⁶/K, which differs by over 15%, and so isn't counted as a result. In our test on alkali halides it was 30 to 60% above measurement in PBEsol, and 10 to 25% in r²SCAN, while the first-order value was within 10% in both. Here the full approximation takes each frequency as a straight line in the strain. In our test on seven cubic crystals, a fifth to a third of its rise over the first-order value came from that simplification.", "The lowest third of the modes, at 108 cm⁻¹ on average and with 49% of their kinetic energy on Bi, have a Grüneisen parameter of 5.64, and add 14.5 × 10⁻⁶/K to the mean coefficient. For the middle third (275 cm⁻¹, 91% on O) those are 0.90 and 2.1, and for the highest (641 cm⁻¹, 78% on O) 0.78 and 1.0. Each parameter may be off by 0.4 or more. No mode at these wavevectors has a negative Grüneisen parameter.", "If the cell were held, the thermal pressure would grow by 7.10 across c and 7.29 along c, in MPa/K. The compliances that turn that into strain, at the volume of 0 K, are S₁₁ + S₁₂ = 4.46, S₁₃ = −2.45 and S₃₃ = 8.24 per TPa.", "Zero-point motion changes the static crystal's volume by +0.63%, and warming to 300 K by a further +1.25%, which makes 12.94 Å³ per atom. That takes the bulk modulus from the static crystal's 139.6 GPa to 128.9. The heat capacity at 300 K is 19.3 J/(K·mol of atoms) at constant volume, and 20.2 at constant pressure.", "The calculated modes' frequencies follow, in cm⁻¹ at the volume of 0 K, with each one's Grüneisen parameter under an even pressure in brackets. At q = (1/2, 1/2, 0): 2 × 41 (16), 2 × 69 (6.38), 2 × 89 (3.43), 2 × 119 (3.43), 2 × 157 (2.75), 2 × 172 (1.68), 2 × 189 (0.65), 2 × 208 (1.40), 2 × 238 (1.38), 2 × 292 (0.27), 2 × 339 (0.99), 2 × 385 (0.66), 2 × 393 (1.02), 2 × 425 (0.69), 2 × 705 (0.73), 2 × 718 (0.76), 2 × 789 (0.72), 2 × 815 (0.58).", "In DFT the crystal has no imaginary mode at the wavevectors that were calculated for these numbers, near the volume that zero-point motion gives it. It is stable throughout the zone in the learned potential PET-OMAD, on a structure that the potential relaxed and DFT didn't. Left out are defects, melting and other changes of phase, and any anharmonicity beyond the modes' shift with strain.", "A separate calculation of its harmonic spectrum, by frozen waves, found no imaginary mode at its own wavevectors.", "The remaining notes are on the crystal's structure and ground state.", "The crystal's relaxation began in space group C2/c with 12 atoms in the primitive cell, and ended within 0.03 Å of the higher symmetry of space group I4_1/a.", "Without spin–orbit coupling, a wide gap in r²SCAN of an oxide of Bi is typically within about 10% of the measured edge of absorption."]}, "run_times": {"this_property": ["The learned potential PET-OMAD, relaxation, and quasi-harmonic phonons in supercells (12-atom unit cell): 1.9 min on 4 vCPUs (AMD EPYC).", "The learned potential PET-MAD, relaxation, and quasi-harmonic phonons in supercells (12-atom unit cell): 2.2 min on 4 vCPUs (AMD EPYC).", "The learned potential PET-OMat, relaxation, and quasi-harmonic phonons in supercells (12-atom unit cell): 92 s on 4 vCPUs (AMD EPYC).", "r²SCAN single point, 16 runs (12 atoms, 144 k-points): 9 to 16 s each on 4 vCPUs (Intel Xeon), summing to 3.4 min.", "r²SCAN single point, 36 runs (24 atoms, 90 k-points): 10 to 50 s each on 16 vCPUs, summing to 16 min.", "Together these used 5.0 vCPU-hours."]}}